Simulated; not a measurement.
{"material": "LaIn₀.₅Lu₀.₅O₃/LaScO₃ on LaScO₃(001)", "family": "junctions of perovskite oxides", "design": {"substrate": "LaScO3", "face": "001", "first": "LaIn0.5Lu0.5O3", "second": "LaScO3"}, "junction": "LaIn₀.₅Lu₀.₅O₃/LaScO₃ on LaScO₃(001)", "structure": "perovskite", "substrate": "LaScO₃", "face": "(001)", "method": {"program": "dft", "version": "0.2.0 for most permittivities and relaxations of superlattices", "settings": "PAW at 520 eV. Each layer is relaxed in r²SCAN as a strained bulk crystal. Its band edges are those of a dielectric-dependent hybrid, which is PBE0 with its share of exact exchange set once to the inverse of the layer's electronic permittivity in r²SCAN. r²SCAN adds the shifts from a finer k-mesh and from spin–orbit coupling. The potentials at the atoms of an r²SCAN superlattice line up the two layers, whose middles are held while the interfaces relax, and the barriers are the mean of its two interfaces'."}, "check_against_measurements": {"summary": "The barrier for holes was compared with five measured junctions (Schafranek et al., 2011; Treske et al., 2015; Baniecki et al., 2017; Kim et al., 2019; Hoffmann et al., 2026), which are too few for a verdict. Two of the five are photoemission values that their authors think 0.3 and 0.4 eV too small, and two more junctions were left out since laboratories disagree. Its mean error was 0.58 eV in a value, more than the measured values' mean size of 0.34 eV, and 0.43 eV in a change between two junctions, which beats predicting no change (0.73 eV) only through one of the five. Two barriers calculated as 1.1 eV were measured as 0.16 and 0.30 eV, and one calculated as −0.54 eV as 0.15 eV. HSE06, which hadn't been chosen beforehand, did better on the same five, with 0.37 eV in a value and 0.16 eV in a change. The barrier for electrons did worse than predicting no change, with a mean error of 1.2 eV on six junctions, whose values were derived from valence offsets and gaps, or from tunnelling fits that their authors call underestimates (Kim et al., 2017 and 2019; Cho et al., 2021). Alloys and the gaps are unchecked.", "properties": {"barrier for holes": {"bar": "missed, with too few cases, an error in a change of 0.43 eV, against a bar of 0.35 and 0.73 for predicting no change, and an error in a value of 0.58 eV, against a bar of 0.17", "least_change_taken_as_resolved": "0.75 eV"}}, "failed": {"barrier for electrons": "an error in a change of 0.83 eV, against a bar of 0.13 and 0.27 for predicting no change"}}, "warnings": "An alloy is one small ordered cell, the interfaces are undoped, and the atoms don't vibrate. Whether a layer could be grown, or would relax its strain, separate or take another structure, is untested. Each bulk layer keeps a centre of inversion, so a ferroelectric is calculated unpolarised. The superlattice's free planes can polarise. In five junctions with a titanate, barring their moves in the plane changed the r²SCAN line-up by up to 0.05 eV. Relaxed in the DFT code's r²SCAN, eleven alloys' lattice constants lay from 0.1% below to 0.8% above the interpolated ones, so an alloy's strains can be out by that much. Two B cations in equal amounts are in rock-salt order, whose gap may be far from a random alloy's. The layers share an AO plane at one interface and a BO₂ plane at the other, and the barriers are the mean of the two. Those planes leave no charge even where the cations' valences differ, so any electron gas is left out.", "definitions": "The barrier for electrons is the second layer's conduction edge less the first's, and that for holes is the first's valence edge less the second's. Of the four methods, the last is the result, and the only one that the check against measurements speaks of. The substrate only sets the lattice in the plane. Strain is positive under tension, against a lattice that in an alloy is interpolated linearly between calculated ones.", "barriers_from_the_first_layer_into_the_second_eV": {"r²SCAN": {"electrons": -0.455, "holes": 0.477}, "HSE06": {"electrons": -0.087, "holes": 0.294}, "dielectric-dependent hybrid": {"electrons": -0.138, "holes": 0.236}, "that hybrid with spin–orbit coupling": {"electrons": -0.136, "holes": 0.359}}, "calculated_alignment": "staggered (type II)", "layers": [{"material": "LaIn₀.₅Lu₀.₅O₃", "is_an_ordered_model_of_an_alloy": true, "strains_along_the_cell_vectors_in_the_plane_percent": [-2.45, -2.45], "principal_strains_in_the_plane_percent": [-2.45, -2.45], "strain_along_the_growth_percent": 2.71, "mean_bonds_A": {"In–O": 2.163, "Lu–O": 2.182}, "warning": "The spin–orbit shift of a valence edge with Lu 4f in it is r²SCAN's, and is too large. In LaLuO₃ the DFT code gives 0.21 eV in r²SCAN, and 0.04 eV in the hybrid itself.", "mean_B_O_B_angles_degrees": {"in the plane": 142.8, "across the plane": 144.6}, "electronic_permittivity_r2scan": 4.4, "share_of_exact_exchange": 0.227, "orbitals_of_the_edges_r2scan": {"valence": {"O 2p": 0.76, "In 4d": 0.016, "Lu 4f": 0.186, "La 5p": 0.016, "La 5d": 0.014}, "conduction": {"O 2s": 0.214, "O 2p": 0.097, "In 5s": 0.135, "Lu 5s": 0.007, "Lu 6s": 0.07, "Lu 5d": 0.008, "La 5s": 0.024, "La 6s": 0.28, "La 5d": 0.008, "La 4f": 0.156}}, "gap_eV": {"r²SCAN": 4.415, "HSE06": 5.569, "dielectric-dependent hybrid": 6.074, "that hybrid with spin–orbit coupling": 5.945}, "structure_before_relaxing_A": {"symbols": ["O", "O", "O", "O", "O", "O", "O", "O", "O", "O", "O", "O", "In", "Lu", "Lu", "In", "La", "La", "La", "La"], "cell": [[5.733, 0.0, 0.0], [0.0, 5.733, 0.0], [0.0, 0.0, 8.43563]], "positions": [[1.289925, 1.576575, -0.210899], [4.156425, 1.289925, 0.210899], [1.576575, 4.443075, -0.210899], [4.443075, 4.156425, 0.210899], [0.286639, 0.0, 2.108908], [2.579861, 2.8665, 2.108908], [1.289925, 1.576575, 4.428714], [4.156425, 1.289925, 4.006916], [1.576575, 4.443075, 4.428714], [4.443075, 4.156425, 4.006916], [-0.286639, 0.0, 6.326723], [3.153139, 2.8665, 6.326723], [0.0, 0.0, 0.0], [2.8665, 2.8665, 0.0], [0.0, 0.0, 4.217815], [2.8665, 2.8665, 4.217815], [2.8665, 0.0, 2.108908], [0.0, 2.8665, 2.108908], [2.8665, 0.0, 6.326723], [0.0, 2.8665, 6.326723]]}, "structure_after_relaxing_A": {"symbols": ["O", "O", "O", "O", "O", "O", "O", "O", "O", "O", "O", "O", "In", "Lu", "Lu", "In", "La", "La", "La", "La"], "cell": [[5.733, 0.0, 0.0], [0.0, 5.733, 0.0], [0.067367, 0.0, 8.535834]], "positions": [[1.181804, 1.72182, 8.016735], [4.028692, 1.134746, 0.559722], [1.771676, 4.598254, 7.976112], [4.618563, 4.01118, 0.519099], [0.659219, 0.228575, 2.140188], [2.240965, 3.095075, 2.127729], [1.195875, 1.731754, 4.827639], [4.01462, 1.14468, 3.748818], [1.785747, 4.58832, 4.787016], [4.604492, 4.001246, 3.708195], [5.141148, -0.228575, 6.395646], [3.559403, 2.637925, 6.408105], [0.0, -0.0, -0.0], [2.8665, 2.8665, 0.0], [0.033684, -0.0, 4.267917], [2.900184, 2.8665, 4.267917], [2.968861, -0.25716, 2.155912], [-0.068678, 2.60934, 2.112005], [2.831506, 0.25716, 6.379922], [0.136045, 3.12366, 6.423829]]}}, {"material": "LaScO₃", "is_an_ordered_model_of_an_alloy": false, "strains_along_the_cell_vectors_in_the_plane_percent": [0.0, 0.0], "principal_strains_in_the_plane_percent": [0.0, 0.0], "strain_along_the_growth_percent": -0.12, "mean_bonds_A": {"Sc–O": 2.104}, "mean_B_O_B_angles_degrees": {"in the plane": 149.3, "across the plane": 147.5}, "electronic_permittivity_r2scan": 4.64, "share_of_exact_exchange": 0.216, "orbitals_of_the_edges_r2scan": {"valence": {"O 2p": 0.96, "La 5p": 0.011, "La 5d": 0.019, "La 4f": 0.006}, "conduction": {"O 2p": 0.022, "Sc 3d": 0.63, "La 5d": 0.099, "La 4f": 0.249}}, "gap_eV": {"r²SCAN": 4.437, "HSE06": 5.776, "dielectric-dependent hybrid": 6.172, "that hybrid with spin–orbit coupling": 6.168}, "structure_before_relaxing_A": {"symbols": ["O", "O", "O", "O", "O", "O", "O", "O", "O", "O", "O", "O", "Sc", "Sc", "Sc", "Sc", "La", "La", "La", "La"], "cell": [[5.733, 0.0, 0.0], [0.0, 5.733, 0.0], [0.0, 0.0, 8.107]], "positions": [[1.289925, 1.576575, -0.202692], [4.156425, 1.289925, 0.202692], [1.576575, 4.443075, -0.202692], [4.443075, 4.156425, 0.202692], [0.286626, 0.0, 2.02675], [2.579874, 2.8665, 2.02675], [1.289925, 1.576575, 4.256192], [4.156425, 1.289925, 3.850808], [1.576575, 4.443075, 4.256192], [4.443075, 4.156425, 3.850808], [-0.286626, 0.0, 6.08025], [3.153126, 2.8665, 6.08025], [0.0, 0.0, 0.0], [2.8665, 2.8665, 0.0], [0.0, 0.0, 4.0535], [2.8665, 2.8665, 4.0535], [2.8665, 0.0, 2.02675], [0.0, 2.8665, 2.02675], [2.8665, 0.0, 6.08025], [0.0, 2.8665, 6.08025]]}, "structure_after_relaxing_A": {"symbols": ["O", "O", "O", "O", "O", "O", "O", "O", "O", "O", "O", "O", "Sc", "Sc", "Sc", "Sc", "La", "La", "La", "La"], "cell": [[5.733, 0.0, 0.0], [0.0, 5.733, 0.0], [0.0, 0.0, 8.097501]], "positions": [[1.182107, 1.69116, 7.6738], [4.048607, 1.17534, 0.423701], [1.684393, 4.55766, 7.6738], [4.550893, 4.04184, 0.423701], [0.56364, 0.175148, 2.024375], [2.30286, 3.041648, 2.024375], [1.182107, 1.69116, 4.472452], [4.048607, 1.17534, 3.625049], [1.684393, 4.55766, 4.472452], [4.550893, 4.04184, 3.625049], [5.16936, -0.175148, 6.073126], [3.43014, 2.691352, 6.073126], [0.0, 0.0, -0.0], [2.8665, 2.8665, -0.0], [0.0, 0.0, 4.048751], [2.8665, 2.8665, 4.048751], [2.921745, -0.229547, 2.024375], [-0.055245, 2.636953, 2.024375], [2.811255, 0.229547, 6.073126], [0.055245, 3.096047, 6.073126]]}}], "superlattice": {"thicknesses_A": {"LaIn₀.₅Lu₀.₅O₃": 23.5, "LaScO₃": 26.3}, "atoms_held": [1, 3, 6, 8, 11, 14, 17, 20, 23, 26, 29, 31, 34, 36, 39, 42, 45, 48, 51, 53, 56, 59, 63, 66, 70, 73, 76, 79, 82, 85, 89, 92, 95, 98, 102, 105, 108, 111, 115, 118], "structure_before_relaxing_A": {"symbols": ["O", "O", "O", "O", "O", "O", "O", "O", "O", "O", "O", "O", "O", "O", "O", "O", "O", "O", "O", "O", "O", "O", "O", "O", "O", "O", "O", "O", "O", "O", "O", "O", "O", "In", "In", "In", "Lu", "Lu", "Lu", "Lu", "Lu", "In", "In", "In", "La", "La", "La", "La", "La", "La", "La", "La", "La", "La", "La", "O", "O", "O", "O", "O", "O", "O", "O", "O", "O", "O", "O", "O", "O", "O", "O", "O", "O", "O", "O", "O", "O", "O", "O", "O", "O", "O", "O", "O", "O", "O", "O", "O", "O", "O", "O", "O", "O", "O", "Sc", "Sc", "Sc", "Sc", "Sc", "Sc", "Sc", "Sc", "Sc", "Sc", "Sc", "Sc", "Sc", "La", "La", "La", "La", "La", "La", "La", "La", "La", "La", "La", "La", "La"], "cell": [[5.733, 0.0, 0.0], [0.0, 5.733, 0.0], [0.185259, 0.0, 49.790422]], "positions": [[1.299696, 1.72182, 49.271323], [1.181804, 1.72182, 8.016735], [1.249171, 1.72182, 16.552569], [4.096059, 1.134746, 9.095556], [4.163426, 1.134746, 17.63139], [1.889568, 4.598254, 49.2307], [1.771676, 4.598254, 7.976112], [1.839043, 4.598254, 16.511946], [4.68593, 4.01118, 9.054933], [4.753297, 4.01118, 17.590767], [0.659219, 0.228575, 2.140188], [0.726586, 0.228575, 10.676022], [0.793953, 0.228575, 19.211856], [2.240965, 3.095075, 2.127729], [2.308332, 3.095075, 10.663563], [2.375699, 3.095075, 19.199397], [1.195875, 1.731754, 4.827639], [1.263242, 1.731754, 13.363473], [1.330609, 1.731754, 21.899307], [4.01462, 1.14468, 3.748818], [4.081987, 1.14468, 12.284652], [4.149354, 1.14468, 20.820486], [1.785747, 4.58832, 4.787016], [1.853114, 4.58832, 13.32285], [1.920481, 4.58832, 21.858684], [4.604492, 4.001246, 3.708195], [4.671859, 4.001246, 12.244029], [4.739226, 4.001246, 20.779863], [5.141148, 5.504425, 6.395646], [5.208515, 5.504425, 14.93148], [3.559403, 2.637925, 6.408105], [3.62677, 2.637925, 14.943939], [3.694137, 2.637925, 23.479773], [-0.0, -0.0, 0.0], [0.067367, -0.0, 8.535834], [0.134734, -0.0, 17.071668], [2.933867, 2.8665, 8.535834], [3.001234, 2.8665, 17.071668], [0.033684, -0.0, 4.267917], [0.101051, -0.0, 12.803751], [0.168418, -0.0, 21.339585], [2.900184, 2.8665, 4.267917], [2.967551, 2.8665, 12.803751], [3.034918, 2.8665, 21.339585], [2.968861, 5.47584, 2.155912], [3.036228, 5.47584, 10.691746], [3.103595, 5.47584, 19.22758], [5.664322, 2.60934, 2.112005], [5.731689, 2.60934, 10.647839], [5.799056, 2.60934, 19.183673], [2.831506, 0.25716, 6.379922], [2.898873, 0.25716, 14.915756], [0.136045, 3.12366, 6.423829], [0.203412, 3.12366, 14.959663], [0.270779, 3.12366, 23.495497], [1.367366, 1.69116, 25.074218], [1.367366, 1.69116, 33.171719], [1.367366, 1.69116, 41.26922], [4.233866, 1.17534, 25.92162], [4.233866, 1.17534, 34.019121], [4.233866, 1.17534, 42.116622], [4.048607, 1.17534, 0.423701], [1.869652, 4.55766, 25.074218], [1.869652, 4.55766, 33.171719], [1.869652, 4.55766, 41.26922], [4.736152, 4.04184, 25.92162], [4.736152, 4.04184, 34.019121], [4.736152, 4.04184, 42.116622], [4.550893, 4.04184, 0.423701], [0.748899, 0.175148, 27.522294], [0.748899, 0.175148, 35.619795], [0.748899, 0.175148, 43.717296], [2.488119, 3.041648, 27.522294], [2.488119, 3.041648, 35.619795], [2.488119, 3.041648, 43.717296], [1.367366, 1.69116, 29.970371], [1.367366, 1.69116, 38.067872], [1.367366, 1.69116, 46.165373], [4.233866, 1.17534, 29.122968], [4.233866, 1.17534, 37.220469], [4.233866, 1.17534, 45.31797], [1.869652, 4.55766, 29.970371], [1.869652, 4.55766, 38.067872], [1.869652, 4.55766, 46.165373], [4.736152, 4.04184, 29.122968], [4.736152, 4.04184, 37.220469], [4.736152, 4.04184, 45.31797], [5.354619, 5.557852, 23.473544], [5.354619, 5.557852, 31.571045], [5.354619, 5.557852, 39.668546], [5.354619, 5.557852, 47.766047], [3.615399, 2.691352, 31.571045], [3.615399, 2.691352, 39.668546], [3.615399, 2.691352, 47.766047], [0.185259, -0.0, 25.497919], [0.185259, -0.0, 33.59542], [0.185259, -0.0, 41.692921], [3.051759, 2.8665, 25.497919], [3.051759, 2.8665, 33.59542], [3.051759, 2.8665, 41.692921], [2.8665, 2.8665, -0.0], [0.185259, -0.0, 29.54667], [0.185259, -0.0, 37.644171], [0.185259, -0.0, 45.741672], [3.051759, 2.8665, 29.54667], [3.051759, 2.8665, 37.644171], [3.051759, 2.8665, 45.741672], [3.107004, 5.503453, 27.522294], [3.107004, 5.503453, 35.619795], [3.107004, 5.503453, 43.717296], [0.130014, 2.636953, 27.522294], [5.863014, 2.636953, 35.619795], [5.863014, 2.636953, 43.717296], [2.996514, 0.229547, 23.473544], [2.996514, 0.229547, 31.571045], [2.996514, 0.229547, 39.668546], [2.996514, 0.229547, 47.766047], [0.240504, 3.096047, 31.571045], [0.240504, 3.096047, 39.668546], [0.240504, 3.096047, 47.766047]]}, "structure_after_relaxing_A": {"symbols": ["O", "O", "O", "O", "O", "O", "O", "O", "O", "O", "O", "O", "O", "O", "O", "O", "O", "O", "O", "O", "O", "O", "O", "O", "O", "O", "O", "O", "O", "O", "O", "O", "O", "In", "In", "In", "Lu", "Lu", "Lu", "Lu", "Lu", "In", "In", "In", "La", "La", "La", "La", "La", "La", "La", "La", "La", "La", "La", "O", "O", "O", "O", "O", "O", "O", "O", "O", "O", "O", "O", "O", "O", "O", "O", "O", "O", "O", "O", "O", "O", "O", "O", "O", "O", "O", "O", "O", "O", "O", "O", "O", "O", "O", "O", "O", "O", "O", "Sc", "Sc", "Sc", "Sc", "Sc", "Sc", "Sc", "Sc", "Sc", "Sc", "Sc", "Sc", "Sc", "La", "La", "La", "La", "La", "La", "La", "La", "La", "La", "La", "La", "La"], "cell": [[5.733, 0.0, 0.0], [0.0, 5.733, 0.0], [0.185259, 0.0, 49.790422]], "positions": [[1.377618, 1.733987, 49.379991], [1.181804, 1.72182, 8.016735], [1.249684, 1.722198, 16.552046], [4.096059, 1.134746, 9.095556], [4.164703, 1.136933, 17.635944], [1.92312, 4.553162, 49.370194], [1.771676, 4.598254, 7.976112], [1.837957, 4.597466, 16.509816], [4.68593, 4.01118, 9.054933], [4.752275, 4.013146, 17.594743], [0.632609, 0.218838, 2.151958], [0.726586, 0.228575, 10.676022], [0.796901, 0.229449, 19.208822], [2.260504, 3.080549, 2.099848], [2.308332, 3.095075, 10.663563], [2.37481, 3.098026, 19.19935], [1.190101, 1.732356, 4.81988], [1.263242, 1.731754, 13.363473], [1.320763, 1.738379, 21.892805], [4.001957, 1.138753, 3.733944], [4.081987, 1.14468, 12.284652], [4.147978, 1.143099, 20.834024], [1.776621, 4.583726, 4.774799], [1.853114, 4.58832, 13.32285], [1.926914, 4.597245, 21.863772], [4.599959, 4.000997, 3.688722], [4.671859, 4.001246, 12.244029], [4.742155, 3.997415, 20.788296], [5.134529, 5.50261, 6.395553], [5.208515, 5.504425, 14.93148], [3.557227, 2.635746, 6.401743], [3.62677, 2.637925, 14.943939], [3.653853, 2.668084, 23.471433], [0.017941, 0.004894, 0.058686], [0.067367, 0.0, 8.535834], [0.135222, 0.00045, 17.071709], [2.933867, 2.8665, 8.535834], [3.000896, 2.867759, 17.072198], [0.018008, 0.002654, 4.270775], [0.101051, 0.0, 12.803751], [0.177429, -0.003691, 21.334742], [2.898277, 2.864651, 4.252699], [2.967551, 2.8665, 12.803751], [3.025935, 2.868624, 21.337048], [2.957371, 5.474255, 2.121366], [3.036228, 5.47584, 10.691746], [3.107735, 5.477554, 19.234012], [5.669094, 2.626669, 2.090477], [5.731689, 2.60934, 10.647839], [5.797381, 2.608546, 19.186757], [2.82285, 0.256911, 6.370282], [2.898873, 0.25716, 14.915756], [0.135065, 3.12226, 6.421827], [0.203412, 3.12366, 14.959663], [0.253127, 3.100142, 23.496258], [1.370198, 1.686052, 25.078381], [1.367366, 1.69116, 33.171719], [1.368968, 1.693179, 41.271577], [4.237184, 1.180618, 25.929916], [4.233866, 1.17534, 34.019121], [4.236184, 1.177635, 42.119835], [4.01584, 1.185891, 0.52423], [1.863138, 4.554415, 25.069614], [1.869652, 4.55766, 33.171719], [1.87093, 4.558723, 41.272381], [4.732828, 4.044508, 25.935388], [4.736152, 4.04184, 34.019121], [4.738315, 4.044482, 42.120694], [4.555699, 4.009338, 0.499011], [0.745224, 0.172463, 27.520642], [0.748899, 0.175148, 35.619795], [0.752835, 0.179717, 43.722209], [2.489518, 3.041966, 27.519782], [2.488119, 3.041648, 35.619795], [2.494205, 3.04457, 43.727075], [1.364269, 1.692312, 29.966532], [1.367366, 1.69116, 38.067872], [1.373942, 1.697093, 46.179005], [4.230711, 1.172458, 29.126483], [4.233866, 1.17534, 37.220469], [4.240122, 1.182475, 45.322685], [1.87025, 4.558406, 29.968247], [1.869652, 4.55766, 38.067872], [1.87866, 4.564421, 46.171439], [4.737098, 4.038954, 29.128283], [4.736152, 4.04184, 37.220469], [4.742524, 4.045882, 45.325031], [5.316132, 5.530688, 23.467579], [5.355021, 5.55743, 31.571338], [5.354619, 5.557852, 39.668546], [5.343076, 5.551905, 47.758587], [3.613891, 2.690353, 31.570938], [3.615399, 2.691352, 39.668546], [3.630396, 2.684106, 47.798401], [0.174001, -0.001567, 25.496152], [0.185259, 0.0, 33.59542], [0.187182, 0.002333, 41.695291], [3.060553, 2.871014, 25.493463], [3.051759, 2.8665, 33.59542], [3.053806, 2.867862, 41.697593], [2.865379, 2.867461, 0.055975], [0.183495, -0.001492, 29.546766], [0.185259, 0.0, 37.644171], [0.191342, 0.00718, 45.745733], [3.051654, 2.866277, 29.546041], [3.051759, 2.8665, 37.644171], [3.06098, 2.872225, 45.757856], [3.102771, 5.504604, 27.523881], [3.107004, 5.503453, 35.619795], [3.111637, 5.50636, 43.724105], [0.132766, 2.635163, 27.527818], [5.863014, 2.636953, 35.619795], [5.867579, 2.642471, 43.722474], [2.979339, 0.253247, 23.473477], [2.996794, 0.22926, 31.570522], [2.996514, 0.229547, 39.668546], [2.997369, 0.241639, 47.774794], [0.239225, 3.09556, 31.570975], [0.240504, 3.096047, 39.668546], [0.248436, 3.110599, 47.777742]]}}, "run_times": ["r²SCAN relaxation of a strained layer in the DFT code, 4 runs (20 atoms): 45 to 153 s each on 16 vCPUs (Intel Xeon).", "r²SCAN bands and permittivity of a strained layer in the DFT code, 2 runs (20 atoms): 61 to 172 s each on 16 vCPUs (AMD EPYC, Intel Xeon).", "r²SCAN, HSE06, dielectric-dependent hybrid and spin–orbit levels of a strained layer in the DFT code, 2 runs (20 atoms): 133 to 144 s each on 16 vCPUs (AMD EPYC).", "r²SCAN relaxation of the superlattice (120 atoms): 642 s on 16 vCPUs (Intel Xeon)."]}